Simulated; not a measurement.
{"formula": "K2CoWO2(PO4)2", "space_group": "P4_12_12", "property": "altermagnetism and spin splitting", "method": {"name": "r²SCAN+U (U = 2.3 eV on Co and 3 eV on W)", "program": "dft", "known_error": "Its classing of a given order agreed with a second analysis for all 137 antiferromagnets in our tests, and r²SCAN overstated the largest splitting by 40% in the one metal that we set against photoemission (Yang et al., arXiv:2405.12575)."}, "notes": ["These values belong to the calculated collinear order, which may well not be the real one, and another order would have others.", "In the calculated order, spins are opposed in half of the Co–Co pairs at 5.73 Å and in all at 6.45 Å. The real crystal's pattern can be another.", "The remaining notes are on the crystal's structure and ground state.", "In our tests on oxides, the gap in r²SCAN with a U missed measured ones by 0.5 eV on average, and was about as often too wide as too narrow.", "With spin–orbit coupling a gap in r²SCAN+U is usually too narrow, so it needn't be nearer the real one than the gap without.", "r²SCAN+U can choose the wrong magnetic order, or give one to a crystal that really has none."], "caution": "Some of these results are doubtful; see the notes after them.", "values": {"is_altermagnet": true, "largest_spin_moment_within_a_sphere_μB": 2.62, "wave_type": "d", "mean_splitting_in_the_top_1_eV_of_filled_states_eV": 0.006, "mean_splitting_in_the_bottom_1_eV_of_empty_states_eV": 0.007, "largest_splitting_in_those_filled_states_eV": 0.046, "is_clearly_below_other_sorts_of_order": false, "best_other_order_less_best_altermagnet_meV_per_magnetic_atom": 0.0}, "structure": {"cell": {"a": 9.219, "c": 10.757}, "sites": [["K", "8b", -0.0019, 0.2862, 0.2095], ["Co", "4a", 0.8635, 0.8635, 0], ["W", "4a", 0.3884, 0.3884, 0], ["P", "8b", 0.1708, 0.6763, 0.0038], ["O", "8b", 0.0021, 0.0446, 0.6312], ["O", "8b", 0.0085, 0.682, 0.9838], ["O", "8b", 0.0143, 0.2817, 0.7772], ["O", "8b", 0.2199, 0.7583, 0.1224], ["O", "8b", 0.2386, 0.2452, 0.6437]], "relaxed_in": "r²SCAN+U (U = 2.3 eV on Co and 3 eV on W)", "starting_structure": "a calculated one from the Materials Project"}, "ground_state": {"method": "r²SCAN+U", "program": "dft", "energy_above_hull_meV_per_atom": 0, "magnetic_order": "antiferromagnetic", "kind_of_order_is_decided_in_this_method": false}, "notes_on_the_results": {"notes": ["It is an altermagnet, of d-wave type. No translation or inversion takes one spin's atoms to the other's, but a twofold screw rotation does. So the two spins' bands are split, with a sign that changes across two surfaces through Γ. Of the orders that were searched, the best that isn't an altermagnet lies within 0.5 meV per Co of it, which is too close to rank. That compares the best order of each sort on the structure and k-points of the search's rougher runs, and so leaves out what each gains by relaxing. An order that alternates from cell to cell is no altermagnet. For each of the 7 distinct ways to double the cell, the one that is most like this order was also run, with no atom moved from this order's own relaxed structure. The lowest of those, which alternates across the (100) planes, lies within 0.5 meV per Co of it, which is too close to rank. The energy that is given for the best other order counts the lowest of the doubled cells too.", "The splittings leave out spin–orbit coupling, and are between each band and the same band of the other spin at its k-point. A mean splitting is over a mesh of 251 k-points that is skewed to keep off the planes where symmetry allows no splitting. The largest splitting found in the top 1 eV of the filled states is 0.046 eV, between −0.57 and −0.52 eV from the valence top, at a point near k = (0.27, 0.07, 0.36). Bands are paired in order of energy, which understates a splitting where they cross. Here k is in the reciprocal axes of the conventional cell.", "The remaining notes are on the crystal's structure and ground state.", "The magnetic order is undecided, since the lowest states are too close to rank with confidence.", "The ground state's band edges weren't searched for again with spin–orbit coupling, so its gap with that may be too wide."]}, "run_times": {"this_property": ["r²SCAN+U single point with band energies (64 atoms, 54 k-points, bands at 125 k-points, spin-polarised): 18 min on 16 vCPUs (Intel Xeon).", "r²SCAN+U single point, 8 runs (spin-polarised): from 84 s to 6.6 min (both of those: 128 atoms, 16 k-points) on 16 vCPUs, summing to 31 min.", "Together these used 13 vCPU-hours."]}}